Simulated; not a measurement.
{"step": "Ti(N(CH3)2)3(NH2)(Cp)* → Ti(N(CH3)2)2(NH2)(Cp)* + N(CH3)2*", "abbreviations": {"Cp": "cyclopentadienyl, C5H5"}, "face": "TiN(100)", "about": "Part of a network of reactions for the thermal atomic layer deposition of TiN on itself. The slab was cut from the crystal at rev-vdW-DF2's lattice (a = 4.230 Å), and is 6.4 Å thick, with its lowest 50% of atoms held and N and Ti outermost. In rev-vdW-DF2 it had the lowest surface energy of 6 endings with the film's own formula, of 6 low-index faces that aren't polar, each in its smallest cell. In rev-vdW-DF2's tests of this slab with Cl, CO and an adatom, a finer k-mesh than the energies' moved an energy of adsorption by up to 0.03 eV (1.4%), a wider cell (where the site was the same) by 0.010 eV (0.5%), and more held layers by 0.12 eV (6.2%), where the percentages are of those energies' mean size. Its low work function can bring the program's warning of density in the vacuum, but 7.5 Å more vacuum moved the energies of NH₃, NH₂ and Br by under 0.001 eV (0.1% of their binding). Vibrations are taken on a rigid slab, so by the reduced mass the stretch of a bond to one of its N, other than H's, can be a quarter or more too low.", "method": "Plane-wave PAW DFT in our DFT code. rev-vdW-DF2 made the structures and vibrations, from starts that learned potentials proposed, and r²SCAN+rVV10, optB88-vdW and RPBE are single points on those structures. optB88-vdW is close kin to rev-vdW-DF2, so their agreement shows little, and RPBE has no dispersion, so it binds large fragments too weakly. A star marks what is adsorbed. Each fragment is alone in its cell on a clean face, where a film that grows is crowded and rough. Energies are electronic, with no zero-point energy unless they say so. The slab is Ti60N60, with its lowest 60 atoms held, in a cell of 1.34 nm² by 27.5 Å, with a dipole correction. Its k-mesh is 2×2 shifted for structures and 2×2 shifted for energies, which are extrapolated from a Gaussian smearing of 0.2 eV. Each energy had a search for lower electronic states. rev-vdW-DF2's also tested for a magnet, and the other methods have spin only where it found one. Wavenumbers are with the slab held still, so by the reduced mass the stretch of a bond to one of its atoms is too low, by up to about half where that atom is much the lighter. Reactants and products are each at their lowest found, and apart, from runs that aren't among those timed here. Atoms count as bonded within 1.22 times the sum of their covalent radii plus 0.1 Å, and hollows of different stacking aren't told apart.", "search": "The learned potential PET-MAD began 54 scans and 120 guesses with the bonds half made, and refined the lowest, which it also tried at 72 other places. Another learned potential climbed from 32 copies of the lowest tops. DFT tried 2 of the lowest paths, and a lower one may exist. Moves between sites and conformers are taken to be faster than the step. One calculator jumped between all these structures, which is the likely cause of any warning on its trajectory's energy. This is a second and harder search, whose top is given in place of the first one's.", "known_errors": ["Against 15 barriers of small molecules on Ru, Rh, Ir and NiAl, derived from measurements (three are those of functionals that match molecular beams, one of them RPBE), the mean absolute error was 0.41 eV (46% of the mean size) in rev-vdW-DF2, 0.50 (55%) in r²SCAN+rVV10, 0.35 (39%) in optB88-vdW and 0.16 (18%) in RPBE. On average rev-vdW-DF2 put the 7 from the gas 0.56 eV (77%) too low, the 5 splittings on the surface 0.29 eV (31%) too low and the 3 recombinations 0.28 eV (22%) too high. In rev-vdW-DF2, 29 differences between them of over 0.2 eV (0.87 on average) were 58% off, and 86% had the right sign. So rev-vdW-DF2 missed our pass mark (0.2 eV and 25%, with differences under 50% off and 85% right in sign). RPBE met it. Trends between faces are barely tested. No measured case had a halogen, a precursor or a large ligand, or was on Mo or a silicide.", "In all 26 whole reactions that were checked against tabulated enthalpies (of metal halides, carbonyls and RuO₄), all four methods put the way from the gaseous precursor to the film too far uphill, by a mean 1.6 to 1.9 eV a molecule (47% to 57% of the mean size). Their spread doesn't show this error, and how it's shared among the steps is unknown.", "A random 162 steps were searched again on PET-MAD alone, about three times as hard and from another seed. In rev-vdW-DF2 its top was over 0.1 eV lower (about 14% of a typical barrier) in 24, and that much higher in 11. Only 10 of the lower ones were converged saddles that lead to the products, and those were at most 0.5 eV lower.", "As a test of the program alone, VASP made r²SCAN+rVV10 single points on the same structures for 1099 steps of smaller fragments without spin. Its barriers differed from our DFT code's by a mean 0.004 eV (0.6% of their mean size), and by at most 0.03."], "outcome": "The top is a saddle that was converged on DFT's forces, with a negative curvature along its mode. DFT relaxations from its two sides gave the structures before and after it. Those could stop at 0.05 eV/Å, so either may be a shelf and no true minimum.", "top_above_the_reactants_eV": {"rev-vdW-DF2": 0.13, "r²SCAN+rVV10": 0.08, "optB88-vdW": 0.11, "RPBE": -0.04, "range": "0.17 eV, of values near zero (0.05 eV without RPBE)"}, "reaction_energy_eV": {"rev-vdW-DF2": -1.23, "r²SCAN+rVV10": -1.32, "optB88-vdW": -1.25, "RPBE": -1.12, "range": "0.20 eV, 16% of their mean size (0.09 eV without RPBE)", "signs": "agree"}, "rates": {"about": "By transition-state theory, at kT/h over the highest in free energy of the top and the two sides, with no tunnelling, diffusion or count of equivalent paths. Where two fragments meet, a constant is per site, and is to be multiplied by both coverages. The adsorbate's atoms vibrate harmonically on a rigid slab, with imaginary modes and those under 50 cm⁻¹ raised to that, which understates the entropy of what is loosely bound.", "°C": [200, 300, 400], "forward": {"rev-vdW-DF2_zero_point_change_to_the_top_eV": -0.06, "rev-vdW-DF2_prefactor_over_the_top_at_300_°C_per_s": "7.3e+12", "log10_rate_constant_per_s": {"rev-vdW-DF2": [12.1, 12.2, 12.4], "r²SCAN+rVV10": [12.5, 12.6, 12.7], "optB88-vdW": [12.3, 12.4, 12.5], "RPBE": [13.0, 13.1, 13.1], "range": [0.9, 0.9, 0.7], "range_without_RPBE": [0.4, 0.4, 0.3]}}, "backward": {"rev-vdW-DF2_zero_point_change_to_the_top_eV": 0.07, "rev-vdW-DF2_prefactor_over_the_top_at_300_°C_per_s": "7.4e+11", "log10_rate_constant_per_s": {"rev-vdW-DF2": [-3.3, -0.7, 1.1], "r²SCAN+rVV10": [-3.8, -1.1, 0.8], "optB88-vdW": [-3.3, -0.7, 1.1], "RPBE": [-1.2, 1.1, 2.8], "range": [2.6, 2.2, 2.0], "range_without_RPBE": [0.5, 0.4, 0.3]}}}, "in_rev-vdW-DF2": {"apart": {"Ti(N(CH3)2)3(NH2)(Cp)*": "N to 1 Ti (×3); H to 1 Ti", "Ti(N(CH3)2)2(NH2)(Cp)*": "Ti to 1 N and 4 Ti; N to 1 Ti (×3)", "N(CH3)2*": "N to 1 Ti"}, "along_the_path": {"before": {"eV_against_the_top_on_the_structures_mesh": -0.12, "parting_Ti1–N24_Å": 2.27, "bonded": "N to 1 Ti (×3); H to 1 Ti"}, "top": {"eV_against_the_top_on_the_structures_mesh": 0.0, "parting_Ti1–N24_Å": 3.12, "bonded": "N to 1 Ti (×3)"}, "after": {"eV_against_the_top_on_the_structures_mesh": -0.41, "parting_Ti1–N24_Å": 4.21, "bonded": "N to 1 Ti (×2)"}}, "at_the_top": {"bonds_to_the_slab_Å": {"N6–Ti(s)": [2.53], "N24–Ti(s)": [2.18], "N39–Ti(s)": [2.16]}, "own_bonds_Å": {"Ti1–N6": 2.16, "C2–N6": 1.47, "N6–C7": 1.47, "Ti1–N15": 1.96, "C11–N15": 1.44, "N15–C16": 1.45, "C20–N24": 1.46, "N24–C25": 1.46, "Ti1–C29": 2.48, "Ti1–C31": 2.4, "C29–C31": 1.41, "Ti1–C33": 2.36, "C31–C33": 1.42, "Ti1–C35": 2.41, "C33–C35": 1.42, "Ti1–C37": 2.46, "C29–C37": 1.41, "C35–C37": 1.42, "Ti1–N39": 2.12}, "bader_charge_e": -0.89, "bader_charges_e": {"Ti1": 1.84, "C2": 0.31, "N6": -1.09, "C7": 0.32, "C11": 0.3, "N15": -1.08, "C16": 0.34, "C20": 0.31, "N24": -1.08, "C25": 0.33, "C29": -0.1, "C31": -0.15, "C33": -0.16, "C35": -0.11, "C37": -0.13, "N39": -1.2}, "work_function_eV": {"clean": 3.18, "with_it": 2.89}, "d_band_centre_of_the_bonded_atoms_when_clean_eV": 0.79, "moment_of_the_cell_μB": 0.37, "largest_move_of_a_slab_atom_Å": 0.23, "wavenumbers_cm-1": "30i 56 61 76 83 96 103 122 138 150 158 170 187 191 208 229 232 234 245 252 257 265 271 276 288 307 317 320 342 351 375 382 387 401 406 436 488 495 500 555 591 599 754 779 788 790 813 832 834 884 895 902 904 958 1011 1013 1017 1024 1037 1046 1048 1058 1061 1068 1085 1093 1098 1099 1111 1136 1152 1181 1184 1226 1253 1345 1353 1359 1369 1369 1383 1386 1398 1402 1406 1411 1428 1428 1432 1435 1440 1447 1449 1450 1456 1470 1493 1502 2671 2752 2756 2799 2840 2850 2851 2854 2864 2867 2869 2882 2922 2985 3015 3033 3035 3039 3126 3129 3144 3154 3173 3331 3406", "structure_Å": "Ti1 0.00 0.00 3.47; C2 2.51 1.67 2.91; H3 2.62 1.84 4.00; H4 3.00 2.53 2.41; H5 3.05 0.76 2.64; N6 1.09 1.58 2.50; C7 0.53 2.92 2.70; H8 0.65 3.27 3.75; H9 1.09 3.68 2.10; H10 -0.53 2.97 2.43; C11 2.04 -1.96 2.57; H12 2.93 -1.58 2.04; H13 2.32 -2.97 2.95; H14 1.18 -2.13 1.89; N15 1.63 -1.07 3.62; C16 2.69 -1.05 4.63; H17 2.56 -0.25 5.36; H18 2.75 -2.02 5.17; H19 3.68 -0.90 4.14; C20 -0.61 -3.79 2.83; H21 0.42 -3.94 2.49; H22 -0.60 -3.75 3.94; H23 -1.19 -4.71 2.56; N24 -1.21 -2.60 2.24; C25 -2.60 -2.62 2.69; H26 -2.69 -2.72 3.79; H27 -3.15 -3.51 2.28; H28 -3.16 -1.73 2.38; C29 -1.94 0.41 4.96; H30 -2.95 0.46 4.56; C31 -1.02 1.48 5.06; H32 -1.22 2.51 4.77; C33 0.19 0.98 5.60; H34 1.08 1.57 5.82; C35 0.01 -0.40 5.84; H36 0.74 -1.09 6.26; C37 -1.29 -0.76 5.42; H38 -1.71 -1.76 5.44; N39 -1.59 0.47 2.14; H40 -1.93 1.40 2.40; H41 -2.36 -0.15 2.39; Ti(s) 1.20 1.21 0.00; Ti(s) -1.00 -2.45 0.08; Ti(s) -1.67 0.46 -0.02"}}, "notes": ["Whatever has over nine atoms other than H is in a wider cell than the rest. Each energy is taken against its own cell's clean slab.", "In RPBE the top lies below the reactants or the products, so the barrier is only the rise to the higher of those."], "run_times": ["a search for a fragment's poses with the learned potential PET-MAD (161 atoms): 6,125 s on 16 vCPUs (Intel Xeon 6975P-C).", "a search for a step's saddles with the learned potential PET-MAD (161 atoms): 4,501 s on 16 vCPUs (Intel Xeon 6975P-C).", "rev-vdW-DF2 search for a saddle and its ends in our DFT code, with the learned potential PET-MAD choosing the steps (161 atoms): 9,967 s on 16 vCPUs (Intel Xeon 6975P-C).", "rev-vdW-DF2 relaxation of a slab in our DFT code (120 atoms): 53 s on 16 vCPUs (AMD EPYC).", "rev-vdW-DF2 single point on a slab in our DFT code, with a search for lower electronic states, 3 runs (120 to 161 atoms): 42 to 812 s each on 16 vCPUs (AMD EPYC, AMD EPYC 9755).", "r²SCAN+rVV10 single point on a slab in our DFT code, with a search for lower electronic states, 2 runs (120 to 161 atoms): 413 to 1,278 s each on 16 vCPUs (AMD EPYC 9755, Intel Xeon).", "optB88-vdW single point on a slab in our DFT code, with a search for lower electronic states, 2 runs (120 to 161 atoms): 58 to 799 s each on 16 vCPUs (AMD EPYC, AMD EPYC 9755).", "RPBE single point on a slab in our DFT code, with a search for lower electronic states, 2 runs (120 to 161 atoms): 42 to 645 s each on 16 vCPUs (AMD EPYC, AMD EPYC 9755).", "searches for saddles and their ends with a learned potential, and not DFT (161 atoms): 26 s on one shared H100.", "rev-vdW-DF2 force constants of an adsorbate by finite differences in our DFT code, 7 runs (161 atoms): 2,722 to 3,942 s each on 16 vCPUs (AMD EPYC 9755, Intel Xeon 6975P-C)."]}